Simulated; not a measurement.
{"formula": "Li4Ni3Fe(PO4)4", "space_group": "Pm", "property": "band gap", "method": {"name": "HSE06, without phonons or spin–orbit coupling", "program": "dft", "known_error": "In our tests on 44 magnetic insulators of 3d metals, HSE06 missed the measured gap, mostly an edge of absorption, by 0.7 eV on average, and was usually too wide."}, "notes": ["The least direct gap is taken within one spin.", "Excitations within a partly filled d shell can absorb light far below this gap.", "Coordinates of k are in the reciprocal axes of the conventional cell.", "The remaining notes are on the crystal's structure and ground state.", "r²SCAN+U can choose the wrong magnetic order, or give one to a crystal that really has none."], "structure": {"cell": {"a": 4.679, "b": 5.895, "c": 10.104, "beta": 90.13}, "sites": [["Li", "2c", 0, 0.2498, 0], ["Li", "2c", 0.5005, 0.2514, 0.4947], ["Ni", "1a", 0.0166, 0, 0.7193], ["Ni", "1a", 0.4825, 0, 0.2233], ["Ni", "1b", 0.9814, 0.5, 0.2733], ["Fe", "1b", 0.5271, 0.5, 0.7745], ["P", "1a", 0.5815, 0, 0.9039], ["P", "1a", 0.9172, 0, 0.4031], ["P", "1b", 0.0836, 0.5, 0.5864], ["P", "1b", 0.4149, 0.5, 0.0942], ["O", "1a", 0.2424, 0, 0.3983], ["O", "1a", 0.2563, 0, 0.8974], ["O", "1a", 0.7002, 0, 0.0462], ["O", "1a", 0.7963, 0, 0.545], ["O", "1b", 0.208, 0.5, 0.4449], ["O", "1b", 0.2926, 0.5, 0.9527], ["O", "1b", 0.7407, 0.5, 0.0977], ["O", "1b", 0.7586, 0.5, 0.5881], ["O", "2c", 0.2195, 0.2915, 0.6578], ["O", "2c", 0.2759, 0.2921, 0.1649], ["O", "2c", 0.7228, 0.2051, 0.8318], ["O", "2c", 0.7766, 0.2068, 0.3315]], "relaxed_in": "r²SCAN+U (U = 2.4 eV on Ni and 2.5 eV on Fe)", "starting_structure": "a calculated one from the Materials Project"}, "values": {"band_gap_eV": 3.25, "gap_type": "between opposite spins", "valence_top_at": "zone-boundary point k = (0.5, 0.5, 0)", "conduction_bottom_at": "zone-boundary point k = (0.5, 0.5, 0)", "least_direct_gap_eV": 3.34, "least_direct_gap_at": "zone-boundary point k = (0.5, 0.5, 0)", "sizes_of_the_largest_moments_within_atomic_spheres_μB": {"Fe": 3.45, "Ni": 1.74}}, "ground_state": {"method": "r²SCAN+U", "program": "dft", "energy_above_hull_meV_per_atom": 2, "band_gap_eV": 2.5, "magnetic_order": "ferrimagnetic"}, "notes_on_the_results": {"notes": ["The valence top is in the minority spin, and the conduction bottom in the other."]}, "run_times": {"this_property": ["HSE06 single point with band energies (28 atoms, 30 k-points, bands at 6 k-points, spin-polarised): 60 s on 16 vCPUs (AMD EPYC)."]}}